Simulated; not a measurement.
{"formula": "La2Ni2In", "space_group": "P4/mbm", "property": "surface energy and work function", "of": {"face": "(2 0 1)", "termination": "Ni, with La at 0.24 Å beneath it as cut"}, "method": {"name": "r²SCAN on a slab", "program": "dft", "known_error": "In our r²SCAN tests, work functions were 0.2 eV too low on average and up to 0.7 (37 faces of 16 crystals), and five elements' mean surface energies within 21% of measurement; compounds' are untested."}, "notes": ["The slab has no spin, so any moment that Ni would take up at the face is left out.", "The surface stress is rough: in our test on one face of a metal, it went from 0.8 to 1.9 N/m with the mesh and the thickness.", "The cut breaks 14.5 La–Ni (2.95 to 3.01 Å), 12.1 La–La (3.83 to 3.96 Å), 9.7 La–In (3.41 Å) and 4.8 Ni–In (3.05 Å) bonds per nm², for the two new faces together.", "The slab is bare and stoichiometric. A learned potential (PET-OMat) chose its cut and starting positions, from which r²SCAN relaxed it. A reconstruction may have been missed, and no other thickness was tried.", "The remaining notes are on the crystal's structure and ground state.", "A real form can lie above another if it is made at high pressure or temperature. DFT can also misrank two forms, as r²SCAN puts rutile above anatase, and hcp Co above bcc."], "structure": {"cell": {"a": 7.615, "c": 3.889}, "sites": [["La", "4g", 0.1779, 0.6779, 0], ["Ni", "4h", 0.3834, 0.8834, 0.5], ["In", "2b", 0, 0, 0.5]], "relaxed_in": "r²SCAN", "starting_structure": "a calculated one from the Materials Project", "slab": {"atoms": 40, "thickness_A": 10.9, "surface_cell": {"a": 7.62, "b": 10.89, "gamma": 90.0}}}, "values": {"surface_energy_J_per_m2": 0.89, "work_function_eV": 2.85, "tensile_surface_stress_averaged_over_directions_N_per_m": 1.0, "outer_atoms_move_out_from_slab_middle_A": {"Ni": -0.51}}, "ground_state": {"method": "r²SCAN", "program": "dft", "energy_above_hull_meV_per_atom": 16, "magnetic_order": "none"}, "notes_on_the_results": {"notes": ["The remaining notes are on the crystal's structure and ground state.", "The crystal's relaxation began in space group Pbam with 10 atoms in the primitive cell, and ended within 0.03 Å of the higher symmetry of space group P4/mbm.", "The crystal lies 16 meV per atom above another structure of this formula, one built by analogy with a form of Sm₂Ni₂In, in space group Cmmm."]}, "run_times": {"this_property": ["The learned potential PET-OMat, first guess at the structure, which DFT may not use (10 atoms): 9 s on 4 vCPUs (Intel Xeon).", "The learned potential PET-OMat, screening and relaxations of candidate slabs, 3 runs (at most 112 atoms): from 57 s (1 face) to 4.3 min (11 faces) on 16 vCPUs (AMD EPYC), summing to 6.2 min.", "r²SCAN relaxation in a fixed cell, 5 runs (cell with vacuum): from 59 s (40 atoms, 20 k-points, 5 steps) to 4.2 min (40 atoms, 30 k-points, 6 steps) on 16 vCPUs, summing to 11 min.", "r²SCAN single point, 10 runs: from 27 s (20 atoms, 504 k-points) to 4.7 min (60 atoms, 42 k-points, cell with vacuum) on 16 vCPUs, summing to 14 min.", "Together these used 8.3 vCPU-hours.", "These runs were for 5 cuts of its faces together."]}}